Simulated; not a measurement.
{"formula": "Ca2ZnSi3", "space_group": "Imm2", "property": "optical response and colour of a metal", "method": {"name": "r²SCAN", "program": "dft", "known_error": "In our tests on 21 metals, its reflectance near 633 nm missed the measured one by 4 percentage points in the median, but by 19 to 28 in copper, TiN and AuAl₂, and in an earlier test by 38 in VN."}, "notes": ["The spectrum is that of independent particles, without local fields or spin–orbit coupling. The free electrons' damping isn't calculated, but taken as 0.1 eV. The transitions between bands are smeared by 0.1 eV, and their lifetimes, which would smooth peaks and dips, are left out.", "A reflectance is a flat surface's at normal incidence, and the colour is that of its mirror reflection in daylight. They and ε are means over polarisations. The film is free-standing and has that mean ε, and the sunlight is AM1.5G. The sphere is far smaller than the wavelength, and a value for a range is a mean over photon energy. The dip is the lowest clear local minimum from 390 to 750 nm, and its place is only rough.", "The lowest plasmon is taken as the first energy at which ε₁ rises through zero with an ε₂ under 2, or under 5 if that zero is sharp. The strongest peak of energy loss can lie far higher. Over 8 eV ε₁ often grazes zero, so the plasmon can be many eV wide, and another zero could have counted. Its energy hasn't been tested against measurement."], "caution": "The crystal's structure or ground state is in some doubt; see the notes after the results.", "structure": {"cell": {"a": 4.118, "b": 4.216, "c": 14.124}, "sites": [["Ca", "2a", 0, 0, 0], ["Ca", "2b", 0, 0.5, 0.2555], ["Zn", "2a", 0, 0, 0.5884], ["Si", "2a", 0, 0, 0.4199], ["Si", "2b", 0, 0.5, 0.6689], ["Si", "2b", 0, 0.5, 0.833]], "relaxed_in": "r²SCAN", "starting_structure": "a calculated one from the Alexandria database"}, "values": {"unscreened_plasma_energy_of_free_electrons_eV": 4.33, "least_unscreened_plasma_energy_over_polarisations_eV": 3.65, "polarisation_of_plasmon_and_onset": "along a", "lowest_plasmon_eV": 14.23, "interband_onset_eV": null, "reflectance_percent": {"450 nm": 41, "550 nm": 37, "633 nm": 39, "650 nm": 39}, "permittivity_at_633_nm": {"ε1": 4.0, "ε2": 11}, "dip_in_reflectance": {"wavelength_nm": 540, "reflectance_percent": 37}, "interband_ε2": {"0.5 eV": 14, "0.75 eV": 9.4, "1 eV": 15, "1.25 eV": 15, "1.5 eV": 14, "2 eV": 11, "3 eV": 12, "5 eV": 7.8}, "colour_CIELAB": {"L*": 68, "a*": 2, "b*": -4, "C*": 5}, "sunlight_absorbed_by_an_opaque_piece_percent": 52, "daylight_through_a_10_nm_film_percent": 38, "width_of_hyperbolic_range_eV": 0.0, "absorption_of_a_small_sphere_in_water_um2_per_um3": {"400 to 700 nm": 15, "700 to 1350 nm": 9.2}, "mean_interband_ε2_from_800_to_2500_nm": 13}, "ground_state": {"method": "r²SCAN", "program": "dft", "energy_above_hull_meV_per_atom": 39, "magnetic_order": "none"}, "notes_on_the_results": {"notes": ["The free electrons' plasma energy is 4.33 eV (5.2 along a, 3.7 along b and 3.9 along c). The plasmon is given for light polarised along a, where the crystal conducts best. That polarisation's ε₁ first rises through zero at 1.81 eV, but with an ε₂ of 8.7 that is too damped to count as a plasmon. The lowest zero that is sharp, or has little loss, is the plasmon at 14.23 eV.", "Up to 8 eV, the mean ε₂ of the transitions between bands has local peaks of 15 at 1.2 eV and 15 at 3.5 eV. For light polarised along a, the ε₂ of the transitions between bands is already over 1 at 0.3 eV, the lowest energy that is looked at, so no onset is given. A clear window, in which it stays under 1 just above the plasmon, is looked for only where the plasmon lies under 5 eV.", "At 633 nm, by axis, ε is 0.53 + 9.0i along a, 5.5 + 6.9i along b and 6.0 + 18i along c. Depending on the polarisation, it reflects 39% along a, 29% along b and 48% along c, a contrast of 19 points.", "The absorption of a small sphere of it in water has no strong, clear peak between 0.5 and 5 eV, but rises to 66 μm² per μm³ by 5 eV. The sphere's plasmon needs ε₁ near −3.5 and a small ε₂.", "From 0.78 eV to 1.80 eV, ε₁ is negative for one polarisation and positive for another, and that is the widest of several such stretches. But to count as hyperbolic it has to be larger in size than ε₂ in both, and no such range is 0.05 eV wide. Within that stretch it comes nearest at 1.20 eV, where ε is −12 + 15i along a, −0.37 + 13i along b and 14 + 19i along c.", "The remaining notes are on the crystal's structure and ground state.", "The crystal lies 39 meV per atom above another structure of this formula, one built by analogy with a form of Ca₂BeSi₃, in space group Fmmm."]}, "run_times": {"this_property": ["r²SCAN single point with independent-particle optics (6 atoms, 480 k-points, 240-point k-mesh for the optics, 69 bands, k·p interpolation between the k-points): 43 s on 4 vCPUs (AMD EPYC)."]}}